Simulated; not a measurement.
{"formula": "C4H7BrINS2", "space_group": "Cc", "property": "spin–orbit splittings at the band edges", "method": {"name": "r²SCAN with spin–orbit coupling", "program": "dft", "known_error": "In our tests on 11 semiconductors with no atom heavier than tellurium, r²SCAN's split-off energies were typically 5% under the measured ones (in Carrier and Wei, arXiv:cond-mat/0403409), while its gaps are usually too narrow, and its spin splittings have had only one test against measurement (Sakano et al., arXiv:1205.3005)."}, "notes": ["The bands, and so the gap, were made self-consistent with spin–orbit coupling, with no atom moved.", "Coordinates of k are in the reciprocal axes of the conventional cell.", "The remaining notes are on the crystal's structure and ground state.", "In a crystal of molecules, the gap in r²SCAN+rVV10 was typically 35 to 45% narrower than by G₀W₀ in our tests."], "values": {"r²SCAN_gap_without_the_coupling_eV": 2.66, "r²SCAN_gap_with_the_coupling_eV": 2.61, "valence_top_at": "near k = (1, 0, −0.17)", "conduction_bottom_at": "near k = (0.83, 0, 0)", "valence_spin_splitting_meV": 12, "valence_spin_splitting_coefficient_α_eV_Å": 0.11, "conduction_spin_splitting_meV": 9, "conduction_spin_splitting_coefficient_α_eV_Å": 0.07}, "structure": {"cell": {"a": 15.274, "b": 5.824, "c": 12.001, "beta": 124.48}, "sites": [["C", "4a", 0, 0.0551, 0], ["C", "4a", 0.0308, 0.2161, 0.116], ["C", "4a", 0.3747, 0.1464, 0.3883], ["C", "4a", 0.398, 0.4084, 0.2474], ["H", "4a", 0.0469, 0.128, 0.2055], ["H", "4a", 0.0684, 0.0131, -0.0028], ["H", "4a", 0.0988, 0.322, 0.1429], ["H", "4a", 0.3144, 0.3819, 0.1677], ["H", "4a", 0.4151, 0.4083, 0.7579], ["H", "4a", 0.4475, 0.3189, 0.2218], ["H", "4a", 0.4645, 0.3943, 0.0041], ["N", "4a", 0.4215, 0.3243, 0.3753], ["S", "4a", 0.2832, 0.0142, 0.7525], ["S", "4a", 0.4179, 0.0913, 0.5539], ["I", "4a", 0.2073, 0.2844, 0.8496], ["Br", "4a", 0.1177, 0.4273, 0.4423]], "relaxed_in": "r²SCAN+rVV10", "starting_structure": "a measured one from the Crystallography Open Database"}, "ground_state": {"method": "r²SCAN+rVV10", "program": "dft", "energy_above_hull_meV_per_atom": 165, "magnetic_order": "none"}, "notes_on_the_results": {"notes": ["Without the coupling, neither edge is a threefold level that lies clear of the other bands, so no split-off energy is given.", "Spins at the valence edge: the band's two branches lie 12 meV apart. The edge lies 0.106 Å⁻¹ from the zone-boundary point k = (1, 0, 0), where time reversal makes them meet, and 1.5 meV higher than the band there. Near that point they part by 2αk, with a linear coefficient α of 0.11 eV Å along [0 1 0], 0.07 roughly along [0 0 1], and next to nothing at right angles to both. The edge's offset is partly in a direction with less splitting, and parts the levels only as 0.054 Å⁻¹ would at the largest α. The spins circle round the point at right angles to k, in Rashba's pattern. Their component along any one axis makes up at most 78% of their squared length, with each direction of k weighted by its splitting squared. But the spin–orbit field that splits the branches keeps less to one axis than the spins do, since they follow it more fully along some axes than along others. The field's share, which is the largest α² over the sum of α² along α's three principal axes, is 68%, and counts as the overall share. Rashba's pattern makes up 87% of the spins' squared length, with the same weights.", "Spins at the conduction edge: the band's two branches lie 9.5 meV apart. The edge lies 0.083 Å⁻¹ from the zone-boundary point k = (1, 0, 0), where time reversal makes them meet, and 2.0 meV lower than the band there. Near that point they part by 2αk, with a linear coefficient α of 0.07 eV Å roughly along [1 0 0], 0.05 along [0 1 0], and next to nothing at right angles to both. The spins turn the opposite way to k as k goes round the point, in Dresselhaus's pattern. Their component along any one axis makes up at most 62% of their squared length, with each direction of k weighted by its splitting squared. Rashba's pattern makes up 3% of the spins' squared length, with the same weights.", "The remaining notes are on the crystal's structure and ground state.", "Its volume ends 6% smaller than in the measured structure from which it began. The calculation leaves out thermal and zero-point expansion."]}, "run_times": {"this_property": ["r²SCAN single point (32 atoms, 24 k-points): 10 s on 4 vCPUs (AMD EPYC).", "r²SCAN single point (32 atoms, 108 k-points): 29 s on 16 vCPUs (Intel Xeon).", "r²SCAN single point with band energies (32 atoms, 24 k-points, bands at 66 k-points): 21 s on 16 vCPUs (AMD EPYC).", "r²SCAN single point with band energies (32 atoms, 24 k-points, bands at 5 k-points): 11 s on 4 vCPUs (AMD EPYC).", "r²SCAN+SOC single point with band energies (32 atoms, 24 k-points, with a search for the band edges over many further k-points): 51 s on 16 vCPUs (AMD EPYC).", "Together these used 28 vCPU-minutes."]}}